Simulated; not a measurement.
{"formula": "Fr2MgF4", "space_group": "I4/mmm", "property": "band gap", "method": {"name": "HSE06, without phonons or spin–orbit coupling, but for the values that name the coupling", "program": "dft"}, "notes": ["The change that spin–orbit coupling makes to the gap is from HSE06 made self-consistent with it.", "Coordinates of k are in the reciprocal axes of the conventional cell.", "The remaining notes are on the crystal's structure and ground state.", "Rough estimates, from structures that learned potentials relaxed, put some other structures of this formula higher, and DFT didn't calculate them.", "Nearly all the compounds of Fr from which the hull is built are copies of like elements' compounds, so a missing competing phase is likelier than usual."], "structure": {"cell": {"a": 4.232, "c": 15.275}, "sites": [["Fr", "4e", 0, 0, 0.3502], ["Mg", "2a", 0, 0, 0], ["F", "4c", 0, 0.5, 0], ["F", "4e", 0, 0, 0.128]], "relaxed_in": "r²SCAN", "starting_structure": "a guess, made by putting other elements into another crystal's structure, with its cell estimated from like compounds, by learned potentials and a fit to DFT's volumes"}, "values": {"band_gap_eV": 7.51, "gap_type": "indirect", "valence_top_at": "zone-boundary point k = (0.5, 0.5, 0)", "conduction_bottom_at": "Γ", "least_direct_gap_eV": 7.59, "least_direct_gap_at": "Γ", "band_gap_with_spin_orbit_eV": 7.08, "gap_type_with_spin_orbit": "direct, or nearly so", "least_direct_gap_with_spin_orbit_eV": 7.08}, "ground_state": {"method": "r²SCAN", "program": "dft", "energy_above_hull_meV_per_atom": 4, "band_gap_eV": 6.47, "band_gap_with_spin_orbit_eV": 6.23, "magnetic_order": "none"}, "notes_on_the_results": {"on_the_method": {"known_error": "In our tests on 19 halides to which it gave over 6 eV, HSE06 was 2 eV narrower than the measured gap on average."}}, "run_times": {"this_property": ["HSE06 single point with band energies (7 atoms, 75 k-points, bands at 5 k-points): 13 s on 16 vCPUs (Intel Xeon).", "HSE06 single point (7 atoms, 32 k-points): 5 s on 16 vCPUs (AMD EPYC).", "HSE06+SOC single point (7 atoms, 32 k-points): 2.0 min on 16 vCPUs (Intel Xeon).", "Together these used 37 vCPU-minutes."]}}